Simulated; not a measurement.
{"formula": "Ag", "space_group": "Fm-3m", "property": "relaxed structure and ground state", "method": {"name": "r²SCAN0", "program": "dft", "in_general": "The crystal is relaxed with density functional theory in a plane-wave PAW code, using r²SCAN0, a hybrid of r²SCAN with a quarter of exact exchange, with spin. DFT starts from a learned potential's guess (PET-MAD or PET-OMat) where that lies near the starting structure, and from the starting structure too where the guess goes far. A few collinear magnetic orders are tried wherever a moment survives, and the relaxation keeps the starting symmetry unless such an order lowers it. All this is at 0 K, for perfectly ordered crystals, without zero-point energy, spin–orbit coupling, a Hubbard U or long-range dispersion forces. Here r²SCAN relaxes each crystal first and searches its magnetic orders. r²SCAN0 then relaxes it again on a coarser k-mesh, and its energy is corrected to the usual mesh by the change that r²SCAN shows between the two. In HSE06, where we tested it, that leaves an error of about 2 meV per atom in an insulator, and up to 20 in a metal. Where both functionals give a crystal no moments and a gap of over 0.15 eV, and r²SCAN shows that the coarser mesh displaces its structure, that is corrected in the same way."}, "notes": ["r²SCAN0 began from r²SCAN's result, and ran on a coarser k-mesh. Its energy is corrected to the usual mesh by the change that r²SCAN shows between the two, which in a metal leaves it uncertain by 5 to 20 meV per atom."], "values": {"volume_Å3_per_atom": 17.44, "density_g_per_cm3": 10.27, "formation_energy_eV_per_atom": 0.0, "band_gap_eV": 0.0, "magnetic_order": "none"}, "structure": {"cell": {"a": 4.117}, "sites": [["Ag", "4a", 0, 0, 0]], "relaxed_in": "r²SCAN0", "starting_structure": "a measured one from the Crystallography Open Database", "before_relaxation": {"space_group": "Fm-3m", "cell": {"a": 4.086}, "sites": [["Ag", "4a", 0, 0, 0]]}}, "measured": ["Measured at 293 K: a = 4.086 Å (Suh et al., Journal of Materials Science, 1988; COD 9013045). The relaxed volume is 2.3% larger."], "notes_on_the_results": {"notes": ["Relaxed Ag: space group Fm-3m, 1 atom in the primitive cell, 17.44 Å³ per atom, 10.27 g/cm³", "Neighbours: Ag has 12 Ag at 2.91 Å [cuboctahedron].", "Formation energy: 0.000 eV per atom, from fcc Ag (space group Fm-3m).", "Magnetism: no moments. No lower state with moments came from a search in r²SCAN.", "r²SCAN had relaxed the crystal to 17.30 Å³ per atom.", "Band gap (r²SCAN0): none, so it is a metal."]}, "run_times": {"this_calculation": ["r²SCAN single point, 5 runs (1 atom): from 1 s (8×8×8 k-mesh, spin-polarised) to 3 s (23×23×23 k-mesh) on 4 vCPUs, summing to 9 s.", "r²SCAN relaxation, 2 runs (1 atom, 4 steps): 6 s (17×17×17 k-mesh) and 6 s (23×23×23 k-mesh) on 4 vCPUs (Intel Xeon).", "r²SCAN0 relaxation (1 atom, 14×14×14 k-mesh, 4 steps): 53 s on 16 vCPUs (AMD EPYC).", "Together these used 16 vCPU-minutes."]}}